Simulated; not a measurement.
{"formula": "HfRh3", "space_group": "Pm-3m", "property": "relaxed structure and ground state", "method": {"name": "PBE", "program": "dft", "in_general": "The crystal is relaxed with density functional theory in a plane-wave PAW code, using PBE, a GGA functional, with spin. DFT starts from a learned potential's guess (PET-MAD or PET-OMat) where that lies near the starting structure, and from the starting structure too where the guess goes far. A few collinear magnetic orders are tried wherever a moment survives, and the relaxation keeps the starting symmetry unless such an order lowers it. All this is at 0 K, for perfectly ordered crystals, without zero-point energy, spin–orbit coupling, a Hubbard U or long-range dispersion forces."}, "values": {"volume_Å3_per_atom": 15.36, "density_g_per_cm3": 13.17, "formation_energy_eV_per_atom": -0.724, "band_gap_eV": 0.0, "magnetic_order": "none"}, "structure": {"cell": {"a": 3.946}, "sites": [["Hf", "1a", 0, 0, 0], ["Rh", "3c", 0, 0.5, 0.5]], "relaxed_in": "PBE", "starting_structure": "a measured one from the Crystallography Open Database", "before_relaxation": {"space_group": "Pm-3m", "cell": {"a": 3.911}, "sites": [["Hf", "1a", 0, 0, 0], ["Rh", "3c", 0, 0.5, 0.5]]}}, "measured": ["Measured at an unlisted temperature: a = 3.911 Å (Transactions of the American Institute of Mining, Metallurgical and Petroleum Engineers 215, 976, 1959; COD 1537856). The relaxed volume is 2.7% larger."], "notes_on_the_results": {"notes": ["Relaxed HfRh₃: space group Pm-3m, 4 atoms in the primitive cell, 15.36 Å³ per atom, 13.17 g/cm³", "Neighbours: Hf has 12 Rh at 2.79 Å [cuboctahedron]. Rh has 4 Hf at 2.79 Å and 8 Rh at 2.79 Å [cuboctahedron]. The shortest Hf–Hf distance is 3.95 Å.", "Formation energy: −0.724 eV per atom, from hcp Hf (space group P6_3/mmc) and fcc Rh (space group Fm-3m).", "Magnetism: no moments. No lower state came from starting with parallel or opposed spins.", "Band gap (PBE): none, so it is a metal. The density of states at the Fermi level, averaged over about 0.1 eV, is 0.93 per eV per atom."]}, "run_times": {"this_calculation": ["PBE single point, 11 runs: from 1 s (4 atoms, 864 k-points, light settings) to 21 s (8 atoms, 432 k-points, spin-polarised, light settings) on 4 vCPUs, summing to 73 s.", "PBE relaxation, 2 runs (4 atoms): 6 s (686 k-points, 5 steps) and 14 s (3,456 k-points, 4 steps) on 4 vCPUs (AMD EPYC).", "PBE single point with band energies (4 atoms, 686 k-points, bands at 140 k-points): 3 s on 4 vCPUs (AMD EPYC).", "Together these used 6.4 vCPU-minutes."]}}